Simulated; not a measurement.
{"formula": "Sr0.35Ba0.65WO4", "space_group": "I4_1/a", "property": "random alloy", "of": {"alloy": "Sr1-xBaxWO4", "x": 0.65}, "method": {"name": "r²SCAN on a special quasirandom cell of 120 atoms, at 0 K and without the entropy of mixing; the gap is HSE06's without spin–orbit coupling, self-consistent on one k-point, plus what a dense mesh adds in the end members, and with degenerate band edges averaged", "program": "The DFT code, and icet 4.0 for the arrangement", "known_error": "In our tests on 35 oxides of early transition metals to which it gave over 4 eV, HSE06's gap was always wider than the measured one, mostly an edge of absorption, by 1.0 eV on average; in 15 alloys, mostly of tetrahedral semiconductors, its bowing was 0.2 eV off on average."}, "notes": ["A point with no name holds a band edge of an end member, and in the alloy may lie on a valley's slope.", "The gap with spin–orbit coupling is HSE06's, less the 0.05 eV that the coupling takes from the end members' gaps in r²SCAN, in proportion.", "In our tests two codes' mixing energies differed by up to 1.3 meV per atom, which here would be 0.03 eV in the interaction parameter.", "The distances are means over each shared site's 8 nearest atoms.", "The formation energy is relative to bcc Ba, fcc Sr (ferromagnetic in r²SCAN, unlike the real metal; the moments lower it by about 8 meV per atom), bcc W and O₂ molecules.", "Our list of phases has no other structure of this formula, so none was compared.", "Coordinates of k are in the reciprocal axes of the conventional cell."], "caution": "Some of these results are doubtful; see the notes after them.", "values": {"band_gap_eV": 6.25, "band_gap_with_spin_orbit_eV": 6.2, "gap_type": null, "valence_top_at": "Γ", "conduction_bottom_at": "Γ", "gaps_to_the_conduction_edge_at_other_points_eV": {"zone-boundary point k = (0, 0, 1)": 6.27, "near k = (0.36, 0.54, 0)": 6.39, "near k = (0.3, 0.06, 1)": 6.5}, "bowing_at_this_x_eV": 0.11, "end_members_gaps_in_this_structure_eV": {"SrWO4": 6.07, "BaWO4": 6.34}, "mixing_energy_meV_per_atom": 6.1, "interaction_parameter_eV_per_shared_site": 0.161, "formation_energy_eV_per_atom": -2.874, "density_g_per_cm3": 6.34, "volume_Å3_per_atom": 16.07, "volume_above_vegards_law_percent": 0.1, "mean_nearest_neighbour_distances_Å": {"Sr–O": 2.64, "Ba–O": 2.75}}, "structure": {"origin_choice": 2, "cell": {"a": 5.57, "c": 12.428}, "sites": [[{"Sr": 0.35, "Ba": 0.65}, "4a", 0, 0.25, 0.125], ["W", "4b", 0, 0.25, 0.625], ["O", "16f", 0.1306, 0.0183, 0.7049]], "relaxed_in": "r²SCAN", "starting_structure": "one between the relaxed SrWO4 and BaWO4, both begun in the structure of SrWO4, which is a calculated one from the Materials Project"}, "ground_state": {"method": "r²SCAN", "program": "dft", "energy_above_hull_meV_per_atom": 6}, "notes_on_the_results": {"notes": ["The direct and indirect gaps are too close to tell which is the smaller.", "The structure is the supercell's average, in SrWO4's symmetry, and the atoms lie up to 0.17 Å from its sites. A learned potential took the relaxation's first steps, and DFT finished it."]}, "run_times": {"this_property": ["r²SCAN single point, 7 runs (12 atoms): from 3 s (32 k-points) to 10 s (80 k-points) on 4 vCPUs (AMD EPYC), summing to 52 s.", "r²SCAN relaxation, 2 runs (12 atoms, 5 steps): 6 s (75 k-points) and 9 s (4×4×4 k-mesh) on 4 vCPUs (AMD EPYC).", "r²SCAN relaxation (120 atoms, 2×2×2 k-mesh, 4 steps): 1.7 min on 16 vCPUs (AMD EPYC).", "r²SCAN single point with band energies, 6 runs (12 atoms): from 6 s (75 k-points, bands at 3 k-points) to 12 s (75 k-points, bands at 49 k-points) on 4 vCPUs (AMD EPYC), summing to 50 s.", "r²SCAN single point with band energies (120 atoms, 1 k-point, bands at 8 k-points): 49 s on 16 vCPUs (AMD EPYC).", "r²SCAN+SOC single point with band energies, 3 runs (12 atoms): from 7 s (32 k-points, bands at 6 k-points) to 13 s (10 k-points, bands at 4 k-points) on 4 vCPUs (AMD EPYC), summing to 31 s.", "The learned potential PET-MAD, first guess at the structure, which DFT may not use (12 atoms): 15 s on 4 vCPUs (AMD EPYC).", "The learned potential PET-MAD, relaxations of the shaken end members, with the choice of their supercell (120 atoms): 71 s on 4 vCPUs (AMD EPYC).", "HSE06 single point with band energies, 4 runs (12 atoms, bands at 4 k-points): from 11 s (32 k-points) to 19 s (10 k-points) on 16 vCPUs (AMD EPYC), summing to 60 s.", "icet and the learned potential PET-MAD, search for a special quasirandom structure, and its relaxation to start DFT from (120 atoms): 80 s on 4 vCPUs (AMD EPYC).", "HSE06 single point with unfolded bands (120 atoms, 1 k-point, bands at 4 k-points): 29 min on 16 vCPUs (AMD EPYC).", "Together these used 9.1 vCPU-hours.", "Of these, the runs added for a random alloy's supercell (methods run: r²SCAN, a learned potential, HSE06, r²SCAN+SOC) used 9.1 vCPU-hours.", "A calculation may also rest on runs that weren't added for it.", "Its runs, timed or not, include those on its pure end members."]}}